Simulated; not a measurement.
{"formula": "Cu2BSe3", "space_group": "Cmc2_1", "property": "Bader charges", "method": {"name": "r²SCAN, with Bader's analysis of the density", "program": "our DFT code", "known_error": "In our tests on over 100 crystals, our DFT code's and VASP's mean charges of an element differed by 0.01 e in the median, and by about 0.3 e at most, in perchlorates, where our DFT code's match a calculation with all the electrons."}, "notes": ["A Bader charge is not an oxidation state: in a salt it's usually smaller, and in an alloy it also counts how the atoms share the space.", "Our own script averages the atoms' charges, and gives any maximum of the density on a bond between two like atoms of a non-metal or metalloid to those atoms.", "Electrons between the atoms, as in an electride, count as an atom's unless the density has a maximum there."], "structure": {"cell": {"a": 11.034, "b": 6.458, "c": 6.083}, "sites": [["Cu", "8b", 0.1597, 0.1606, 0], ["B", "4a", 0, 0.3472, 0.4788], ["Se", "4a", 0, 0.3598, 0.8364], ["Se", "8b", 0.1527, 0.19, 0.3841]], "relaxed_in": "r²SCAN", "starting_structure": "a calculated one from the Alexandria database"}, "values": {"mean_charges_e": {"Cu": 0.46, "B": 0.77, "Se": -0.56}, "mean_basin_volumes_Å3": {"Cu": 14.1, "B": 7.2, "Se": 24.3}}, "ground_state": {"method": "r²SCAN", "program": "our DFT code", "energy_above_hull_meV_per_atom": 28, "magnetic_order": "none"}, "run_times": {"this_property": ["Our DFT code, r²SCAN single point with Bader charges (12 atoms, 384 k-points): 67 s on 4 vCPUs (AMD EPYC)."]}}